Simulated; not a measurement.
{"formula": "La4NiAu3", "space_group": "Pmm2", "property": "electric field gradients and quadrupole couplings", "method": {"name": "r²SCAN", "program": "our DFT code", "known_error": "These runs use's own PAW data, which differ from the ground state's."}, "notes": ["The gradients are for atoms at rest. Vzz is the tensor's principal value of largest size. A coupling is the size of eQVzz/h, for the isotope's tabulated quadrupole moment Q (Stone, IAEA, INDC(NDS)-0833, 2021). A site's number counts its element's sites in the structure's order.", "Spin–orbit coupling is left out, which can move the gradients at and beside Au. In our tests it moved some heavy elements' by next to nothing, and Bi's in Bi₂Se₃ by over half."], "caution": "Some of these results are doubtful; see the notes after them.", "structure": {"cell": {"a": 3.982, "b": 4.746, "c": 11.272}, "sites": [["La", "1a", 0, 0, 0], ["La", "1b", 0, 0.5, 0.2868], ["La", "1c", 0.5, 0, 0.5285], ["La", "1d", 0.5, 0.5, 0.7843], ["Ni", "1a", 0, 0, 0.7338], ["Au", "1b", 0, 0.5, 0.5702], ["Au", "1c", 0.5, 0, 0.2365], ["Au", "1d", 0.5, 0.5, 0.0625]], "relaxed_in": "r²SCAN", "starting_structure": "a calculated one from the Alexandria database"}, "values": {"sites": {"La1": {"Vzz_1e21_V_per_m2": -5.97, "asymmetry": 0.31, "isotope": "139La", "quadrupole_coupling_size_MHz": 29.8, "highest_NQR_line_MHz": 6.31}, "La2": {"Vzz_1e21_V_per_m2": -2.56, "asymmetry": 0.72, "isotope": "139La", "quadrupole_coupling_size_MHz": 12.7, "highest_NQR_line_MHz": 2.58}, "La3": {"Vzz_1e21_V_per_m2": -4.2, "asymmetry": 0.7, "isotope": "139La", "quadrupole_coupling_size_MHz": 20.9, "highest_NQR_line_MHz": 4.25}, "La4": {"Vzz_1e21_V_per_m2": -1.67, "asymmetry": 0.77, "isotope": "139La", "quadrupole_coupling_size_MHz": 8.32, "highest_NQR_line_MHz": 1.67}, "Ni": {"Vzz_1e21_V_per_m2": -2.17, "asymmetry": 0.0, "isotope": "61Ni", "quadrupole_coupling_size_MHz": 8.48, "highest_NQR_line_MHz": 4.24}, "Au1": {"Vzz_1e21_V_per_m2": 19.6, "asymmetry": 0.2, "Vzz_axis": "along a", "isotope": "197Au", "quadrupole_coupling_size_MHz": 259, "highest_NQR_line_MHz": 131}, "Au2": {"Vzz_1e21_V_per_m2": 22.2, "asymmetry": 0.52, "Vzz_axis": "along a", "isotope": "197Au", "quadrupole_coupling_size_MHz": 294, "highest_NQR_line_MHz": 154}, "Au3": {"Vzz_1e21_V_per_m2": 17.9, "asymmetry": 0.12, "Vzz_axis": "along a", "isotope": "197Au", "quadrupole_coupling_size_MHz": 237, "highest_NQR_line_MHz": 119}}}, "ground_state": {"method": "r²SCAN", "program": "our DFT code", "energy_above_hull_meV_per_atom": 20, "magnetic_order": "none"}, "notes_on_the_results": {"notes": ["By Löwdin's projections in our DFT code, Au1's d orbitals hold 9.54 electrons, and dxy + dx²−y² − (dxz + dyz)/2 − dz² is −0.01, with z along the axis of Vzz; Au2's d orbitals hold 9.57 electrons, and dxy + dx²−y² − (dxz + dyz)/2 − dz² is −0.01, with z along the axis of Vzz; Au3's d orbitals hold 9.56 electrons, and dxy + dx²−y² − (dxz + dyz)/2 − dz² is −0.02, with z along the axis of Vzz. These counts move charge from anions to cations, so they compare only between sites with like neighbours, and to about 0.03 electron. A positive imbalance makes Vzz more positive, but uneven p orbitals, which aren't counted, often outweigh it.", "The gradient at Au1, Au2 and Au3 is less sure than the known error says. Those of linear gold(I) were 11 to 38% too small, and those of square-planar gold(III) up to 1.9 mm/s off, most of all where the measured one is near zero.", "The gradient at Ni is less sure than the known error says. In our repeats of gradients over 0.3 × 10²¹ V/m² that passed our other checks, our DFT code's and VASP's sizes differed by over a quarter at 17 of 48 sites of Ni, against 4% of the sites of most other elements.", "At La1, La2, La3, La4 and Ni, a coarser mesh of k-points may change the gradient by up to a quarter, or by 0.04 × 10²¹ V/m² where it is small."]}, "run_times": {"this_property": ["Our DFT code, r²SCAN single point with electric field gradients (8 atoms, 1,800 k-points): 47 s on 16 vCPUs (Intel Xeon).", "Our DFT code, r²SCAN single point with electric field gradients on a coarser k-mesh as a check (8 atoms, 864 k-points): 2.6 min on 4 vCPUs (Intel Xeon).", "Our DFT code, r²SCAN single point (8 atoms, 432 k-points): 81 s on 4 vCPUs (AMD EPYC).", "Together these used 29 vCPU-minutes."]}}